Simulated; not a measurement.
{"property": "adsorption energy", "adsorbate": "O3", "adsorbate_name": "ozone", "adsorbate_formula": "O3", "surface": "bare ZrN(100)", "series": ["Adsorption of oxidants on bare ZrN(100), changing the oxidant", "Adsorption of O3 on the bare (100) faces of cubic nitrides and carbides, changing the compound"], "definition": "The energy of the slab with one adsorbate, less those of the relaxed clean slab and the free adsorbate, so that a negative one means binding. It has no zero-point, thermal or spin–orbit term.", "method": "Plane-wave PAW DFT, with a dipole correction and Gaussian smearing of 0.2 eV, extrapolated to none. r²SCAN+rVV10 relaxed the slabs at a cutoff of 570 eV with a shifted 2×2 mesh, and their energies are single points with a Γ-centred 3×3 mesh. rev-vdW-DF2 and vdW-DF2 each relaxed the lowest structure and its references again, with no search of its own (so a looser form may be lower in it) and with the slab scaled to its own lattice, at 510 eV (570 for vdW-DF2). The free adsorbate is in a box, at Γ with 0.01 eV of smearing. The DFT code's cutoffs are the middle of a smooth edge, and its single points have its search for lower electronic states. The slab's runs have no spin.", "slab": "The slab was cut from the bulk crystal, with 4 atomic layers. The lowest 2 are held at the bulk's places. Its cell has 52 Zr and 52 N, and one adsorbate on one side, which is 0.73 per nm².", "search": "The learned potential PET-MAD with D3 and another learned potential proposed poses from 208 starts and 24 further moves. DFT took a few steps in 10 trials, and went on to relax 5. The search was for the whole molecule, and didn't look for its reactions, whose products may lie much lower. Starts were put in contact, so a barrier may lie between the gas and a structure here.", "known_errors": "Against 5 measured energies of small molecules on RuO₂, IrO₂ and TiN, r²SCAN+rVV10 failed our check. It missed them by 0.47 eV on average (41% of their mean), mostly binding too strongly. The other methods' errors in the energies were 31% in rev-vdW-DF2, 17% in vdW-DF2 and 36% in RPBE. Against the RPA on its own structures, on Cu, Ru, Mo and TiN, r²SCAN+rVV10 bound molecules more strongly by 0.42 eV on average (44%, in 38 cases), and atoms and radicals by 0.45 eV (12%, in 17). rev-vdW-DF2 did so by 21% and 13%. In 70 random cases, two searches that were at least as thorough as this one differed by over 0.05 eV in five (by up to 1.2 eV, or about 50%), and in a sixth only one of them found a minimum with the molecule whole. So a lower structure is missed in a few per cent or more. In 25 cases, 1.3 to 2 times the area moved the energy by 0.02 eV on average (1%), and 0.19 at most. On ten metallic faces two more held layers moved CO's and O's energies by 0.06 eV on average (2%), and by 0.13 at most.", "doubts": ["Some of these results are doubtful; see the notes after them."], "adsorption_energy_eV": {"r²SCAN+rVV10": -5.98, "rev-vdW-DF2": -5.27, "vdW-DF2": -5.69}, "agreement": "The 3 functionals agree on the sign. They span 0.71 eV, or 12% of r²SCAN+rVV10's value.", "lower_product_from_another_start": {"about": "So in r²SCAN+rVV10 the whole adsorbate is at best metastable. The barrier to this wasn't calculated and may be high, and other products may lie lower.", "binding": "It is split into 3 × O (bonded to the surface's Zr). Within the adsorbate 2 O–O bonds opened. Within the slab 3 Zr–N bonds opened.", "energy_from_the_same_zero_eV": {"r²SCAN+rVV10": -13.11, "rev-vdW-DF2": -11.61, "vdW-DF2": -13.9}}, "log10_of_the_desorption_rate_per_s": {"about": "Only an estimate, which takes the binding energy for the barrier. Its prefactor of 1e16 per second is assumed, and could be off by two or three powers of ten. Each 0.1 eV of error in the energy is about another, and r²SCAN+rVV10 mostly binds too strongly, so the true rate is probably higher, and may lie outside the range. A reaction may come first.", "150 °C": {"r²SCAN+rVV10": -55, "range_over_the_functionals": [-55, -47]}, "300 °C": {"r²SCAN+rVV10": -37, "range_over_the_functionals": [-37, -30]}}, "in_r²SCAN+rVV10": {"geometry": {"about": "A bond here is a distance within 0.4 Å of the sum of two covalent radii, or 0.3 Å with H.", "binding": "2 of its O are each bonded to 2 Zr of the surface.", "bonds_to_the_surface": {"adsorbate O (which had bonds to 1 O) to surface Zr (which had 5 N among its neighbours)": {"ang": [2.26, 2.26, 2.35, 2.35], "bond_index_ICOBI": [0.43, 0.43, 0.36, 0.36]}}, "height_of_its_lowest_O_over_the_outermost_N_and_Zr_ang": 1.82, "its_most_changed_bonds_free_and_adsorbed_ang": {"O–O": [[1.257, 1.458], [1.257, 1.457]]}, "largest_move_in_the_slab_but_for_H_ang": {"N": 0.3}, "shortest_distance_to_its_periodic_images_ang": 9.46}, "parts_of_the_energy_eV": {"straining_the_slab": 1.18, "straining_the_adsorbate": 1.71, "joining_the_two_in_those_shapes": -8.87}, "rVV10's_term_within_the_whole_eV": -0.2, "bader_charges_e": {"net_on_the_adsorbate's_atoms": -1.47, "at_its_closest_bonds_before_and_after": {"adsorbate O (which had bonds to 1 O)": [-0.12, -0.68], "surface Zr (which had 5 N among its neighbours)": [1.99, 2.28]}}, "dipole_of_the_free_adsorbate_debye": 0.65, "work_function_clean_and_covered_eV": [2.3, 2.87], "d_band_centre_of_the_clean_site_from_the_fermi_level_eV": {"Zr": 1.4}, "vibrations": {"about": "Harmonic and unscaled. The slab is fixed but for atoms bonded to the adsorbate (unless 6.5 or more times as heavy as their partner), so some modes are partly the slab's. The zero-point change is with all of it fixed. The adsorbed list has only modes with over 12% of their kinetic energy on the adsorbate. Modes against the surface are rough, and those under 100 cm⁻¹ aren't listed.", "free_per_cm": [1244, 1152, 749], "adsorbed_per_cm": [840, 678, 614, 414, 371, 334, 277, 195, 191, 173, 172, 155, 132, 125], "change_of_zero_point_energy_on_adsorption_eV": 0.04}, "other_relaxed_structures": [{"binding": "3 of its O are each bonded to 1 Zr of the surface.", "closest_bonds": ["adsorbate O (which had bonds to 1 O) to surface Zr (which had 5 N among its neighbours), 2.08 Å", "adsorbate O (which had bonds to 1 O) to surface Zr (which had 5 N among its neighbours), 2.11 Å"], "energy_from_the_same_zero_eV": -5.94}, {"binding": "2 of its O are each bonded to 1 Zr of the surface.", "closest_bonds": ["adsorbate O (which had bonds to 1 O) to surface Zr (which had 5 N among its neighbours), 2.02 Å", "adsorbate O (which had bonds to 1 O) to surface Zr (which had 5 N among its neighbours), 2.02 Å"], "energy_from_the_same_zero_eV": -5.92}], "structure": {"about": "In Å, from the slab's nearest atom, with z along the outward normal.", "cell_ang": [[11.67, 0.0, 0.0], [0.0, 11.67, 0.0], [0.0, 0.0, 24.0]], "adsorbate": ["O -0.86 -1.33 1.61", "O -1.77 -0.36 2.20", "O -1.30 0.89 1.61"], "nearest_atoms_of_the_slab": ["Zr 0.00 0.00 0.00", "Zr -2.58 1.77 -0.15", "Zr -1.69 -2.63 -0.15", "N 0.58 -2.25 -0.26", "N -0.33 2.30 -0.26", "N -2.27 -0.46 -0.42", "Zr -4.43 -0.89 -0.29", "N -4.84 1.35 -0.13", "N -3.94 -3.12 -0.13", "N -1.25 -4.89 -0.14"]}}, "as_the_other_functionals_relaxed_it": {"rev-vdW-DF2": {"lattice_longer_by_percent": 0.0, "bond_from_its_O_to_Zr_ang": 2.27}, "vdW-DF2": {"lattice_longer_by_percent": 2.4, "bond_from_its_O_to_Zr_ang": 2.3}}, "orbital_levels_from_the_vacuum_eV": {"about": "An empty level within 1.2 eV of the vacuum is left out.", "r²SCAN+rVV10": {"free_adsorbate": {"highest_filled": -8.2, "lowest_empty": -6.0}}}, "notes_on_the_results": {"doubts": ["In r²SCAN+rVV10, the DFT code gave the warning density_in_vacuum for the slab with the adsorbate.", "In rev-vdW-DF2, the DFT code gave the warning density_in_vacuum for the slab with the adsorbate."]}, "runs_below": "They are those on the slab with its adsorbate, and any that ran out of memory. The references' had like inputs, and are left out with their warnings. The first steps were stopped after six on purpose, which the DFT code can call a failure.", "run_times": ["relaxations with a learned potential, and not DFT (107 atoms): 14 s on one shared H100.", "search for poses with the learned potential PET-MAD-S 1.6.0 and D3 (107 atoms): 534 s on 16 vCPUs (AMD EPYC).", "r²SCAN+rVV10 first steps from several poses in the DFT code, 3 runs (107 atoms): 466 to 874 s each on 8 vCPUs (AMD EPYC, Intel Xeon).", "r²SCAN+rVV10 relaxation, 3 runs (107 atoms): 161 to 1,246 s each on 8 vCPUs (Intel Xeon).", "r²SCAN+rVV10 forces at displaced structures, for vibrations, in the DFT code (107 atoms): 4,490 s on 8 vCPUs (Intel Xeon).", "r²SCAN+rVV10 single point, 4 runs (107 atoms): 380 to 1,045 s each on 16 vCPUs (Intel Xeon).", "rev-vdW-DF2 relaxation, 2 runs (107 atoms): 259 to 276 s each on 8 vCPUs (Intel Xeon).", "rev-vdW-DF2 single point, 2 runs (107 atoms): 97 to 98 s each on 16 vCPUs (Intel Xeon).", "vdW-DF2 relaxation, 2 runs (107 atoms): 209 to 829 s each on 8 vCPUs (AMD EPYC, Intel Xeon).", "vdW-DF2 single point, 2 runs (107 atoms): 66 to 69 s each on 16 vCPUs (AMD EPYC)."]}